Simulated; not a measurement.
{"formula": "SrAl4O7", "space_group": "C2/c", "property": "surface energy and band edges", "of": {"face": "(1 0 0)", "termination": "half a plane of SrO, with AlO2 at 1.53 Å beneath it as cut"}, "method": {"name": "r²SCAN on a slab, with HSE06 for the band edges that are marked so", "program": "dft", "known_error": "In our tests on ten faces, ionisation energies were on average 0.4 eV off in HSE06 and 0.8 in r²SCAN, and up to 1.1 and 1.7 too low (MgO), and seven faces' affinities 0.3 and 0.4 eV off on average, and up to 0.9 and 1.2; the surface energy is untested."}, "notes": ["The band edges are the crystal's own, and leave out the face's states in the gap.", "The cut leaves half of one plane on each side, and a face that ends in a whole plane can have very different values.", "The cut breaks 12.0 Sr–O (2.53 to 2.81 Å) and 4.0 Al–O (1.74 Å) bonds per nm², for the two new faces together.", "The slab is bare and stoichiometric. A learned potential (PET-OMat) chose its cut and starting positions, from which r²SCAN relaxed it, with its middle held. A reconstruction may have been missed.", "The remaining notes are on the crystal's structure and ground state.", "The gap in r²SCAN is typically 20 to 30% too narrow, by our tests."], "caution": "Some of these results are doubtful; see the notes after them.", "values": {"surface_energy_J_per_m2": 1.26, "ionisation_energy_eV": 5.41, "electron_affinity_eV": 0.94, "ionisation_energy_hse06_eV": 6.2, "electron_affinity_hse06_eV": 0.65, "gap_at_face_eV": 3.88, "empty_surface_states_below_conduction_bottom_eV": 0.59, "tensile_surface_stress_averaged_over_directions_N_per_m": -0.5, "outer_atoms_move_out_from_slab_middle_A": {"Sr": -0.69, "O": -0.42}}, "structure": {"cell": {"a": 13.058, "b": 9.03, "c": 5.549, "beta": 106.17}, "sites": [["Sr", "4e", 0, 0.1894, 0.25], ["Al", "8f", 0.1214, 0.4402, 0.7654], ["Al", "8f", 0.1686, 0.0867, 0.7941], ["O", "4e", 0, 0.4749, 0.25], ["O", "8f", 0.119, 0.0377, 0.045], ["O", "8f", 0.1249, 0.259, 0.6704], ["O", "8f", 0.1903, 0.445, 0.097]], "relaxed_in": "r²SCAN", "starting_structure": "a measured one from the Crystallography Open Database", "slab": {"atoms": 72, "thickness_A": 18.8, "surface_cell": {"a": 5.55, "b": 9.03, "gamma": 90.0}}}, "ground_state": {"method": "r²SCAN", "program": "dft", "energy_above_hull_meV_per_atom": 12, "magnetic_order": "none"}, "notes_on_the_results": {"notes": ["Relaxing forms new Al–O bonds of 1.83 Å in place of severed ones.", "It moves O atoms by up to 1.0 Å, so the values are of a face that has rearranged, and may no longer end as it was cut."]}, "run_times": {"this_property": ["The learned potential PET-OMat, first guess at the structure, which DFT may not use (24 atoms): 11 s on 4 vCPUs (Intel Xeon).", "The learned potential PET-OMat, screening and relaxations of candidate slabs, 3 runs (at most 128 atoms): from 2.5 min (1 face) to 26 min (15 faces) on 16 vCPUs (AMD EPYC), summing to 31 min.", "r²SCAN relaxation in a fixed cell, 6 runs (cell with vacuum): from 44 s (48 atoms, 9 k-points, 6 steps) to 5.0 min (72 atoms, 9 k-points, 9 steps) on 16 vCPUs, summing to 15 min.", "r²SCAN single point, 9 runs (cell with vacuum): from 13 s (48 atoms, 12 k-points) to 42 s (72 atoms, 12 k-points) on 16 vCPUs, summing to 3.9 min.", "r²SCAN single point, 3 runs (24 atoms): from 7 s (45 k-points) to 9 s (48 k-points) on 4 vCPUs (AMD EPYC), summing to 25 s.", "r²SCAN single point with band energies, 3 runs (72 atoms, cell with vacuum): from 84 s (9 k-points, bands at 20 k-points) to 1.9 min (12 k-points, bands at 29 k-points) on 16 vCPUs, summing to 5.2 min.", "r²SCAN single point with band energies, 2 runs (24 atoms, bands at 1 k-point): 7 s (24 k-points) and 8 s (36 k-points) on 4 vCPUs (AMD EPYC).", "HSE06 single point, 4 runs: from 45 s (24 atoms, 24 k-points) to 9.2 min (48 atoms, 4 k-points, cell with vacuum) on 16 vCPUs, summing to 25 min.", "Together these used 21 vCPU-hours.", "These runs were for 3 cuts of its faces together."]}}